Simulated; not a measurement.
{"formula": "ZnV2O4", "space_group": "Cm", "property": "electronic permittivity and Born charges", "method": {"name": "HSE06 perturbation theory, with the ions held, on the structure from r²SCAN+U (U = 1 eV on V), in its magnetic order", "program": "dft", "known_error": "In our tests of HSE06 on 15 magnetic insulators, beside four in which it gave no value or didn't finish, the electronic permittivity was typically 6% from the measured one, and no crystal's mean error was much over 10%, except in two compounds of Eu, whose values were 20 and 51% too high."}, "notes": ["The indices and the reflectance, at normal incidence, hold well below the gap and above the vibrations, and the polarisability is by Clausius and Mossotti's relation. A single permittivity is a mean over directions, and the single index and the reflectance follow from the mean electronic permittivity. The principal indices are listed lowest first, and the birefringence is their spread.", "Tensors have x along a and y in the plane of a and b, and a Born tensor is that of the atom at its site's listed position, with a row for each direction of the field. An element's sites are numbered in the structure's order.", "The structure's stability wasn't tested in HSE06.", "The remaining notes are on the crystal's structure and ground state.", "In our tests on oxides, the gap in r²SCAN with a U missed measured ones by 0.5 eV on average, and was about as often too wide as too narrow.", "r²SCAN+U can choose the wrong magnetic order, or give one to a crystal that really has none.", "With a U, an order of the d orbitals can distort a crystal far more than it really does."], "caution": "Some of these results are doubtful; see the notes after them.", "structure": {"cell": {"a": 10.318, "b": 5.943, "c": 5.945, "beta": 124.68}, "sites": [["Zn", "2a", 0, 0, 0], ["Zn", "2a", 0.3756, 0, 0.1257], ["V", "2a", 0.376, 0, 0.6326], ["V", "2a", 0.7542, 0, 0.26], ["V", "4b", 0.1278, 0.2474, 0.6302], ["O", "2a", 0.13, 0, 0.8544], ["O", "2a", 0.1337, 0, 0.4024], ["O", "2a", 0.6232, 0, 0.8663], ["O", "2a", 0.6251, 0, 0.3994], ["O", "4b", 0.3646, 0.2336, 0.8563], ["O", "4b", 0.3857, 0.2376, 0.3961]], "relaxed_in": "r²SCAN+U (U = 1 eV on V)", "starting_structure": "a calculated one from the Materials Project"}, "values": {"electronic_permittivity": 4.67, "refractive_index": 2.16, "principal_refractive_indices": [2.107, 2.175, 2.201], "birefringence": 0.094, "reflectance_below_the_gap": 0.135, "electronic_polarisability_Å3_per_formula_unit": 9.84, "electronic_permittivity_tensor": [[4.72, 0, -0.05], [0, 4.84, 0], [-0.05, 0, 4.45]], "born_charges_e": [{"site": "Zn1", "mean": 2.3, "tensor": [[2.2, 0, -0.04], [0, 2.22, 0], [-0.03, 0, 2.49]]}, {"site": "Zn2", "mean": 2.34, "tensor": [[2.1, 0, -0.05], [0, 2.11, 0], [0.02, 0, 2.82]]}, {"site": "V1", "mean": 3.36, "tensor": [[3.47, 0, -0.64], [0, 3.72, 0], [-0.48, 0, 2.9]]}, {"site": "V2", "mean": 3.88, "tensor": [[3.68, 0, 0.01], [0, 3.86, 0], [0.04, 0, 4.09]]}, {"site": "V3", "mean": 3.34, "tensor": [[3.33, 0.01, 0.17], [0, 3.78, -0.51], [0.05, -0.28, 2.89]]}, {"site": "O1", "mean": -2.22, "tensor": [[-2.08, 0, 0.33], [0, -2.48, 0], [0.3, 0, -2.1]]}, {"site": "O2", "mean": -2.09, "tensor": [[-1.92, 0, 0.06], [0, -2.03, 0], [0.05, 0, -2.33]]}, {"site": "O3", "mean": -2.44, "tensor": [[-1.92, 0, 0.06], [0, -2.08, 0], [0.1, 0, -3.31]]}, {"site": "O4", "mean": -2.46, "tensor": [[-2.72, 0, 0.59], [0, -2.51, 0], [0.46, 0, -2.14]]}, {"site": "O5", "mean": -2.19, "tensor": [[-2.27, 0.11, -0.08], [0.17, -2.3, -0.26], [-0.09, -0.26, -2.0]]}, {"site": "O6", "mean": -2.49, "tensor": [[-2.47, 0.26, -0.26], [0.31, -2.88, 0.59], [-0.19, 0.47, -2.11]]}]}, "ground_state": {"method": "r²SCAN+U", "program": "dft", "energy_above_hull_meV_per_atom": 73, "magnetic_order": "antiferromagnetic"}, "notes_on_the_results": {"notes": ["Where the gap without exact exchange is narrow or closed, as it is here, HSE06's electronic permittivity can be far off.", "The remaining notes are on the crystal's structure and ground state.", "The crystal's structure is within 0.1 Å of space group R3m.", "The crystal's relaxation began in space group R3m with 14 atoms in the primitive cell, and didn't keep that symmetry.", "The crystal lies 73 meV per atom above another structure of this formula, one from the Materials Project in space group I4_1/a."]}, "run_times": {"this_property": ["HSE06 single point (28 atoms, 30 k-points, spin-polarised): 14 min on 16 vCPUs (Intel Xeon).", "HSE06 DFPT permittivity and Born charges with their ground state (28 atoms, 30 k-points, further k-points of its own for the field's response, spin-polarised): 12 min on 32 vCPUs (Intel Xeon).", "Together these used 10 vCPU-hours."]}}